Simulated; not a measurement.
{"formula": "Ba4AsPO", "space_group": "Cmcm", "property": "electronic permittivity and Born charges", "method": {"name": "HSE06 perturbation theory, with the ions held, on the structure from r²SCAN+rVV10", "program": "dft", "known_error": "In our tests of HSE06 on 19 crystals without moments, the electronic permittivity was typically 2% from the measured one, and at worst 35% too low."}, "notes": ["The indices and the reflectance, at normal incidence, hold well below the gap and above the vibrations, and the polarisability is by Clausius and Mossotti's relation. A single permittivity is a mean over directions, and the single index and the reflectance follow from the mean electronic permittivity. The principal indices are listed lowest first, and the birefringence is their spread.", "Tensors have x along a and y in the plane of a and b, and a Born tensor is that of the atom at its site's listed position, with a row for each direction of the field. An element's sites are numbered in the structure's order."], "caution": "Some of these results are doubtful; see the notes after them.", "values": {"electronic_permittivity": 7.11, "refractive_index": 2.67, "principal_refractive_indices": [2.612, 2.691, 2.693], "birefringence": 0.081, "reflectance_below_the_gap": 0.206, "electronic_polarisability_Å3_per_formula_unit": 35.8, "electronic_permittivity_tensor": [[7.24, 0, 0], [0, 6.82, 0], [0, 0, 7.25]], "born_charges_e": [{"site": "Ba1", "mean": 2.55, "tensor": [[2.54, 0, 0], [0, 2.63, 0], [0, 0, 2.47]]}, {"site": "Ba2", "mean": 2.57, "tensor": [[2.47, 0, 0], [0, 2.71, 0], [0, 0, 2.54]]}, {"site": "Ba3", "mean": 2.63, "tensor": [[2.82, -0.06, 0.04], [-0.06, 2.25, 0.07], [0.04, 0.04, 2.82]]}, {"site": "As", "mean": -3.56, "tensor": [[-3.63, 0, 0], [0, -3.47, 0], [0, 0, -3.59]]}, {"site": "P", "mean": -3.66, "tensor": [[-3.63, 0, 0], [0, -3.69, 0], [0, 0, -3.66]]}, {"site": "O", "mean": -3.15, "tensor": [[-3.39, 0, 0], [0, -2.67, 0], [0, 0, -3.4]]}]}, "structure": {"cell": {"a": 7.232, "b": 17.072, "c": 7.236}, "sites": [["Ba", "4c", 0, 0.0708, 0.25], ["Ba", "4c", 0, 0.4232, 0.25], ["Ba", "8d", 0.25, 0.25, 0], ["As", "4c", 0, 0.6135, 0.25], ["P", "4c", 0, 0.8847, 0.25], ["O", "4c", 0, 0.2551, 0.25]], "relaxed_in": "r²SCAN+rVV10", "starting_structure": "a calculated one from the Alexandria database"}, "ground_state": {"method": "r²SCAN+rVV10", "program": "dft", "energy_above_hull_meV_per_atom": 8, "magnetic_order": "none"}, "notes_on_the_results": {"notes": ["Those differ slightly, which adds to the error of any difference between the runs, and can by itself fail a check.", "The field's k-mesh was a little too coarse. So HSE06's response is corrected by two thirds of the change that r²SCAN shows from that mesh to a converged one, since HSE06's electronic permittivity changed by about that share in our tests. Uncorrected, the mean electronic permittivity is 6.95.", "Where the gap without exact exchange is narrow or closed, as it is here, HSE06's electronic permittivity can be far off.", "The structure's stability wasn't tested in HSE06. In r²SCAN+rVV10 a vibration at Γ is imaginary, at 81i cm⁻¹.", "The remaining notes are on the crystal's structure and ground state.", "At its size, the gap in r²SCAN+rVV10 is typically 20 to 40% too narrow, by our tests, and can be under half the real one."]}, "run_times": {"this_property": ["HSE06 single point (14 atoms, 3×3×3 k-mesh): 40 s on 16 vCPUs (Intel Xeon).", "HSE06 DFPT permittivity and Born charges with their ground state (14 atoms, 3×3×3 k-mesh): 22 min on 32 vCPUs (Intel Xeon).", "r²SCAN DFPT permittivity and Born charges with their ground state (14 atoms, 3×3×3 k-mesh): 51 s on 16 vCPUs (AMD EPYC).", "r²SCAN DFPT permittivity and Born charges with their ground state (14 atoms, 75 k-points, further k-points of its own for the field's response): 94 s on 16 vCPUs (AMD EPYC).", "Together these used 13 vCPU-hours."]}}